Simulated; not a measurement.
{"formula": "Sc3NpS6", "space_group": "P2_1/m", "property": "band gap", "method": {"name": "HSE06, without phonons or spin–orbit coupling", "program": "dft", "known_error": "We have no test on such magnets, and in our tests on four magnetic dioxides of actinides HSE06 missed the measured gap by 0.3 eV on average."}, "notes": ["HSE06 with spin–orbit coupling isn't set up here for magnets.", "Spin–orbit coupling, which is left out, splits a partly filled f shell, and may change this gap markedly.", "The remaining notes are on the crystal's structure and ground state.", "A partly filled 5f shell has several states in r²SCAN, and a calculation can end in one that is up to 0.1 eV per atom above the lowest, with another gap and another ranking of the magnetic orders.", "The ground state's moments on neptunium are the spins alone, without the orbital moments that spin–orbit coupling brings. The real moments on neptunium, and their order, may be quite different, or they may vanish.", "r²SCAN puts the filled 5f levels of neptunium too high and the empty ones too low, so the real gap may be much wider than r²SCAN's.", "The ground state's two gaps alone don't show whether spin–orbit coupling has inverted the bands.", "r²SCAN can choose the wrong magnetic order, or give one to a crystal that really has none."], "caution": "The crystal's structure or ground state is in some doubt; see the notes after the results.", "values": {"band_gap_eV": 0.89, "gap_type": "direct", "valence_top_at": "Γ", "conduction_bottom_at": "Γ", "least_direct_gap_eV": 0.89, "band_gap_with_spin_orbit_eV": null}, "structure": {"cell": {"a": 10.67, "b": 3.797, "c": 10.841, "beta": 109.45}, "sites": [["Sc", "2e", 0.0532, 0.25, 0.1633], ["Sc", "2e", 0.3411, 0.25, 0.9111], ["Sc", "2e", 0.8218, 0.25, 0.4999], ["Np", "2e", 0.446, 0.25, 0.3011], ["S", "2e", 0.0239, 0.25, 0.3874], ["S", "2e", 0.1091, 0.25, 0.9434], ["S", "2e", 0.3772, 0.25, 0.5371], ["S", "2e", 0.5816, 0.25, 0.9123], ["S", "2e", 0.7019, 0.25, 0.2496], ["S", "2e", 0.7729, 0.25, 0.7321]], "relaxed_in": "r²SCAN", "starting_structure": "a calculated one from the Alexandria database"}, "ground_state": {"method": "r²SCAN", "program": "dft", "energy_above_hull_meV_per_atom": 15, "band_gap_eV": 0.22, "band_gap_with_spin_orbit_eV": 0.12, "magnetic_order": "ferromagnetic", "kind_of_order_is_decided_in_this_method": false}, "notes_on_the_results": {"notes": ["Both edges belong to the majority spin.", "The remaining notes are on the crystal's structure and ground state.", "The magnetic order is undecided, since the lowest states are too close to rank with confidence."]}, "run_times": {"this_property": ["HSE06 single point with band energies, 3 runs (20 atoms, 18 k-points, spin-polarised): from 12 min (bands at 5 k-points) to 20 min (bands at 7 k-points) on 16 vCPUs (Intel Xeon), summing to 45 min.", "PBEsol+U single point, 2 runs (20 atoms, 8 k-points, spin-polarised): 22 s to 6.9 min each on 4 vCPUs (Intel Xeon).", "PBEsol+U search for the lowest filling of the orbitals (20 atoms, 8 k-points, spin-polarised, light settings): 4.6 min on 4 vCPUs (Intel Xeon).", "Together these used 13 vCPU-hours."]}}